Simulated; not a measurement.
{"formula": "Co2NiZnC", "space_group": "P4/mmm", "property": "magnetic ground state among collinear orders", "method": {"name": "r²SCAN", "program": "dft", "known_error": "On metals of V to Ni other than oxides and halides in our tests, it told rightly whether a magnet has a net moment or is an antiferromagnet in 82 of 96, made strong magnets' net moments 14% too large on average, and gave moments to 13 of 22 that have no magnetic order. Its competing phases and elements may have used any of our builds. Put on one zero, their energies agreed within 0.13 meV per atom in nine of ten, but about one magnetic run in fifty ended in another state."}, "notes": ["The moments are spins alone, and a site's is that within a sphere whose radius is about 0.4 of its atom's shortest bond.", "r²SCAN puts the magnetic metals Cr, Fe and Co too low in energy beside many of their compounds, so one that has been made can seem unstable, most of all where that element is among its competing phases.", "Plain r²SCAN's moments in the antiferromagnetic metals that we tested were about right where the measured ones are large, but 1 to 2 μB too high where those are about 2 μB or less. Plain r²SCAN also gives moments, small or large, to many metals that have no magnetic order."], "caution": "Some of these results are doubtful; see the notes after them.", "values": {"magnetic_order": "antiferromagnetic", "kind_of_order_is_decided_in_this_method": true, "net_moment_μB_per_formula_unit": 0.0, "site_moments_μB": {"Co": [1.33, -1.33]}, "list_of_orders": [{"order": "the ground state's order (spins opposed in all of the Co–Co pairs at 2.65 Å, none at 3.73 Å and none of the bridged Co–Co pairs at 3.75 Å)", "energy_meV_per_magnetic_atom": -31}, {"order": "parallel spins", "energy_meV_per_magnetic_atom": 0}, {"order": "spins opposed in half of the Co–Co pairs at 2.65 Å, none at 3.73 Å and none of the bridged Co–Co pairs at 3.75 Å", "energy_meV_per_magnetic_atom": 0.6}]}, "structure": {"cell": {"a": 3.743, "c": 3.739}, "sites": [["Co", "2e", 0, 0.5, 0.5], ["Ni", "1a", 0, 0, 0], ["Zn", "1c", 0.5, 0.5, 0], ["C", "1b", 0, 0, 0.5]], "relaxed_in": "r²SCAN", "starting_structure": "a calculated one from the Alexandria database"}, "ground_state": {"method": "r²SCAN", "program": "dft", "energy_above_hull_meV_per_atom": 136}, "notes_on_the_results": {"notes": ["By their coarse meshes of k-points, the list's energies can be several meV off.", "Spins are opposed in all of the Co–Co pairs at 2.65 Å and in none at 3.74 Å. The spins form alternating (100) layers, 1.9 Å apart.", "This is the lowest state found from nine collinear starts. The list's distances and energies, per Co, are from rougher runs with fewer k-points, on the structure relaxed from parallel spins. With the two compared states relaxed and with the full k-points, this state lies 30 meV per Co below parallel spins. The list leaves out further states, from +10.5 up."]}}